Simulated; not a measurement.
{"formula": "Sc7Bi", "space_group": "Fm-3m", "property": "electric field gradients and quadrupole couplings", "method": {"name": "r²SCAN", "program": "dft", "known_error": "In our tests on 74 crystals, none a known magnet or with a U, 83 quadrupole couplings lay typically 10% from the measured ones, but small ones can be far off, and in four salts with nearly degenerate d orbitals Fe's Mössbauer splittings were mostly 1.6 to 3 times too large."}, "notes": ["The gradients are for atoms at rest. Vzz is the tensor's principal value of largest size. A coupling is the size of eQVzz/h, for the isotope's tabulated quadrupole moment Q (Stone, IAEA, INDC(NDS)-0833, 2021). A site's number counts its element's sites in the structure's order.", "Spin–orbit coupling is left out, which can move the gradients at and beside Bi. In our tests it moved some heavy elements' by next to nothing, and Bi's in Bi₂Se₃ by over half.", "The gradients are those of the magnetic state, whose order, uneven filling of the orbitals or slight distortion can give a site a gradient or an asymmetry that the structure's symmetry forbids. Where it makes a site's atoms differ, the largest is given. An NQR line leaves out the hyperfine field of that order, which would split it.", "The remaining notes are on the crystal's structure and ground state.", "r²SCAN can give a metal moments that are too large, or that the real one lacks, and can choose the wrong order."], "caution": "Some of these results are doubtful; see the notes after them.", "structure": {"cell": {"a": 9.231}, "sites": [["Sc", "4a", 0, 0, 0], ["Sc", "24d", 0, 0.25, 0.25], ["Bi", "4b", 0.5, 0.5, 0.5]], "relaxed_in": "r²SCAN", "starting_structure": "a calculated one from the Alexandria database"}, "values": {"sites": {"Sc1": {"Vzz_1e21_V_per_m2": 0.0}, "Sc2": {"Vzz_1e21_V_per_m2": 2.07, "asymmetry": 0.81, "Vzz_axis": "along ⟨110⟩ (towards a neighbouring Bi)", "isotope": "45Sc", "quadrupole_coupling_size_MHz": 11.0, "highest_NQR_line_MHz": 2.19}, "Bi": {"Vzz_1e21_V_per_m2": 0.0}}}, "ground_state": {"method": "r²SCAN", "program": "dft", "energy_above_hull_meV_per_atom": 107, "magnetic_order": "ferromagnetic", "kind_of_order_is_decided_in_this_method": false}, "notes_on_the_results": {"notes": ["Where the asymmetry is near 1, Vzz's sign and axis say little.", "The remaining notes are on the crystal's structure and ground state.", "The magnetic order is undecided, since the lowest states are too close to rank with confidence."]}, "run_times": {"this_property": ["r²SCAN single point with electric field gradients (8 atoms, 13×13×13 k-mesh, spin-polarised): 19 s on 16 vCPUs (AMD EPYC).", "r²SCAN single point with electric field gradients (8 atoms, 1,024 k-points, spin-polarised): 30 s on 4 vCPUs (AMD EPYC).", "Together these used 7.1 vCPU-minutes."]}}